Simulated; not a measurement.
{"step": "Ir(CH2CHCH2)3* + O* → Ir(CH2CHCH2)2(CH2CCH2)* + OH*", "covered_by": "O*, 12 in the cell, or 7.4 a nm²", "face": "Ir(111)", "about": "Part of a network of reactions for the thermal atomic layer deposition of Ir on itself. The slab was cut from the crystal at rev-vdW-DF2's lattice (a = 3.859 Å), and is 11.1 Å thick, with its lowest 67% of atoms held. In rev-vdW-DF2's tests of this slab with Cl, CO and an adatom, a finer k-mesh than the energies' moved an energy of adsorption by up to 0.02 eV (1.0%), a wider cell (where the site was the same) by 0.05 eV (2.3%), and more held layers by 0.06 eV (2.9%), where the percentages are of those energies' mean size.", "method": "Plane-wave PAW DFT in our DFT code. rev-vdW-DF2 made the structures and vibrations, from starts that learned potentials proposed, and r²SCAN+rVV10, optB88-vdW and RPBE are single points on those structures. optB88-vdW is close kin to rev-vdW-DF2, so their agreement shows little. RPBE has no dispersion, so it binds large fragments too weakly, to the slab and to each other. A star marks what is adsorbed. Energies are electronic, with no zero-point energy unless they say so. PET-MAD ran with D3 dispersion. The slab is Ir150, with its lowest 100 atoms held, in a cell of 1.61 nm² by 32.5 Å, with a dipole correction. Its k-mesh is 2×2 shifted for structures and 3×3 shifted for energies, which are extrapolated from a Gaussian smearing of 0.2 eV. Each energy had a search for lower electronic states. rev-vdW-DF2's also tested for a magnet, and the other methods have spin only where it found one. In a bond or a structure the slab's atoms are marked (s) and the layer's (l), and z is from the slab's highest atom under the layer alone. Atoms count as bonded within 1.22 times the sum of their covalent radii plus 0.1 Å, and hollows of different stacking aren't told apart. Wavenumbers are with the slab held still, so by the reduced mass the stretch of a bond to one of its atoms is too low, by up to about half where that atom is much the lighter. The layer is held still too, so the stretch of a heavy atom's bond to one of its light atoms can be several times too low. The layer's copies are spectators, and whatever the equation names is added to them. Every structure has that same count, which stay whole on the slab but are arranged anew, and its energy is taken against the layer alone, as its own search arranged it, which needn't be the lowest way. What is added can squeeze the spectators into the rest of a small cell, which can cost more than on a wide face at this coverage. Only a metal atom that is added, bare or in a complex, may bond to spectators, and not if one of its ligands is their like. Any other bond to one counts as another species, and so as another step. Whether such a layer would form, or last at a process's temperature, isn't tested here. Each reactant and product is at its lowest found, in a cell of its own with the whole layer. But Ir(CH2CHCH2)3* was sought by landing the free molecule, so a lower form may lie behind a barrier. A path may pass through such a form, and the values still count from the given one.", "the_layer_alone_in_rev-vdW-DF2": {"copies_by_their_bonds": {"O to 3 Ir": 12}}, "search": "The learned potential PET-MAD began 18 scans and 40 guesses with the bonds half made, tried tops in 80 further arrangements of the spectators, and refined the lowest. DFT tried 3 of its lowest paths, and a lower one may exist. Moves between sites, of the spectators too, are taken to be faster than the step.", "known_errors": ["Against 15 barriers of small molecules on Ru, Rh, Ir and NiAl, derived from measurements (three are those of functionals that match molecular beams, one of them RPBE), the mean absolute error was 0.41 eV (46% of the mean size) in rev-vdW-DF2, 0.50 (55%) in r²SCAN+rVV10, 0.35 (39%) in optB88-vdW and 0.16 (18%) in RPBE. On average rev-vdW-DF2 put the 7 from the gas 0.56 eV (77%) too low, the 5 splittings on the surface 0.29 eV (31%) too low and the 3 recombinations 0.28 eV (22%) too high. In rev-vdW-DF2, 29 differences between them of over 0.2 eV (0.87 on average) were 58% off, and 86% had the right sign. So rev-vdW-DF2 missed our pass mark (0.2 eV and 25%, with differences under 50% off and 85% right in sign). RPBE met it. Trends between faces are barely tested. No measured case had a halogen, a precursor or a large ligand, or was on Mo or a silicide.", "In all 26 whole reactions that were checked against tabulated enthalpies (of metal halides, carbonyls and RuO₄), all four methods put the way from the gaseous precursor to the film too far uphill, by a mean 1.6 to 1.9 eV a molecule (47% to 57% of the mean size). Their spread doesn't show this error, and how it's shared among the steps is unknown.", "That check is of clean faces. Among spectators only two values were checked, water's binding among O on Ru and CO's barrier to burning among O on Rh (with 0.44 of a layer, against the measured 0.5), and the mean absolute error was 0.18 eV (20% of the mean size) in rev-vdW-DF2, 0.33 (37%) in r²SCAN+rVV10, 0.18 (21%) in optB88-vdW and 0.27 (30%) in RPBE. These are too few for a pass.", "A lower arrangement may exist. A fragment that is no step's reactant has seldom had such a start.", "Of 161 random states and tops on covered faces, a search twice as long from another seed found one lower by over 0.1 eV for 29 (18%), by 1.12 eV at most, and only a higher one for 25. It found one for 1 of the 2 that had none.", "In 14 random cases with no spin in the narrower cells, VASP's r²SCAN+rVV10 gave the saddles' heights over their two ends within 0.008 eV of this program's on average (1.0% of their mean size), and 0.04 eV at worst."], "outcome": "The top is a saddle that was converged on DFT's forces, with a negative curvature along its mode. DFT relaxations from its two sides gave the structures before and after it. Those could stop at 0.05 eV/Å, so either may be a shelf and no true minimum.", "top_above_the_reactants_eV": {"covered": {"rev-vdW-DF2": 0.55, "r²SCAN+rVV10": 0.45, "optB88-vdW": 0.64, "RPBE": 1.05, "range": "0.60 eV, 89% of their mean size (0.19 eV without RPBE)"}, "clean": {"r²SCAN+rVV10": 1.3, "optB88-vdW": 1.24, "RPBE": 1.36}}, "rise_of_the_top_from_the_clean_face_eV": {"r²SCAN+rVV10": 0.04, "RPBE": 0.64, "signs": "agree"}, "rates": {"about": "By transition-state theory, at kT/h over the highest in free energy of the top and the two sides, with no tunnelling, diffusion or count of equivalent paths. Where two fragments meet, a constant is per site, and is to be multiplied by both coverages. The adsorbate's atoms vibrate harmonically on a rigid slab, with imaginary modes and those under 50 cm⁻¹ raised to that, which understates the entropy of what is loosely bound. They leave out the layer's own vibrations and the entropy of its arrangements. The products apart have no energy here, so no rise to them is counted.", "°C": [200, 300, 400], "forward": {"rev-vdW-DF2_zero_point_change_to_the_top_eV": -0.17, "rev-vdW-DF2_prefactor_over_the_top_at_300_°C_per_s": "1.2e+12", "log10_rate_constant_per_s": {"rev-vdW-DF2": [8.0, 8.8, 9.3], "r²SCAN+rVV10": [9.0, 9.6, 10.0], "optB88-vdW": [7.0, 7.9, 8.6], "RPBE": [2.7, 4.4, 5.6], "range": [6.3, 5.2, 4.4], "range_without_RPBE": [2.0, 1.7, 1.4]}}}, "in_rev-vdW-DF2": {"apart": {"Ir(CH2CHCH2)3*": "C to 1 Ir", "O*": "O to 3 Ir"}, "along_the_path": {"before": {"eV_against_the_top_on_the_structures_mesh": -0.48, "parting_C21–H22_Å": 1.13, "forming_H22–O26_Å": 2.52, "bonded": "C to 1 Ir; O to 2 Ir"}, "top": {"eV_against_the_top_on_the_structures_mesh": 0.0, "parting_C21–H22_Å": 1.39, "forming_H22–O26_Å": 1.35, "bonded": "C to 1 Ir (×2); O to 2 Ir"}, "after": {"eV_against_the_top_on_the_structures_mesh": -1.52, "parting_C21–H22_Å": 3.82, "forming_H22–O26_Å": 0.98, "bonded": "C to 1 Ir (×2); O to 1 Ir"}}, "at_the_top": {"bonds_to_the_slab_Å": {"C18–Ir(s)": [2.12], "C21–Ir(s)": [2.25], "O26–Ir(s)": [2.12, 2.22]}, "own_bonds_Å": {"Ir1–C2": 2.17, "Ir1–C5": 2.17, "C2–C5": 1.43, "Ir1–C7": 2.21, "C5–C7": 1.41, "Ir1–C10": 2.13, "Ir1–C13": 2.16, "C10–C13": 1.44, "Ir1–C15": 2.25, "C13–C15": 1.41, "Ir1–C21": 2.33, "C18–C21": 1.5, "C21–H22": 1.39, "Ir1–C23": 2.25, "C21–C23": 1.41, "Ir1–O26": 2.26}, "bader_charge_e": -0.09, "bader_charges_e": {"Ir1": 0.73, "C2": -0.12, "C5": -0.05, "C7": -0.11, "C10": -0.09, "C13": -0.07, "C15": -0.09, "C18": -0.11, "C21": -0.29, "C23": -0.08, "O26": -0.89}, "work_function_eV": {"the_layer_alone": 6.26, "with_it": 4.63}, "wavenumbers_cm-1": "1256i 41 52 71 84 116 133 169 178 207 215 254 270 289 299 312 338 358 384 396 406 421 443 454 491 551 573 609 710 784 788 795 804 840 874 907 911 914 929 948 960 975 977 988 994 1009 1013 1020 1065 1103 1145 1179 1188 1214 1226 1309 1375 1378 1393 1447 1450 1458 1477 1488 2948 3001 3007 3013 3019 3022 3051 3063 3081 3097 3101 3108 3131 3135", "to_the_nearest_spectators_Å": ["H16–O(l) 2.29", "H24–O(l) 2.46", "H3–O(l) 2.82"], "structure_Å": "Ir1 0.00 0.00 3.67; C2 -1.03 1.74 4.46; H3 -1.57 2.12 3.59; H4 -1.62 1.65 5.38; C5 0.37 1.95 4.57; H6 0.86 1.92 5.55; C7 1.14 1.88 3.38; H8 0.71 2.27 2.46; H9 2.22 1.87 3.43; C10 0.15 -0.82 5.63; H11 1.14 -1.15 5.98; H12 -0.38 -0.17 6.34; C13 -0.62 -1.72 4.82; H14 -0.19 -2.67 4.49; C15 -1.80 -1.23 4.24; H16 -2.30 -1.79 3.45; H17 -2.43 -0.52 4.78; C18 0.20 -2.75 1.99; H19 0.76 -3.58 2.45; H20 -0.83 -2.74 2.36; C21 0.93 -1.44 2.10; H22 0.21 -0.34 1.63; C23 1.87 -1.13 3.11; H24 2.65 -0.39 2.92; H25 2.12 -1.90 3.84; O26 -0.81 0.54 1.64; Ir(s) -0.08 -3.13 -0.08; Ir(s) 1.26 -0.83 -0.04; Ir(s) -1.47 -0.76 -0.05; Ir(s) -0.13 1.53 -0.11; O(l) -2.86 -1.65 1.23; O(l) 3.99 0.84 1.26; O(l) -2.80 3.14 1.26"}}, "notes": ["Ir(CH2CHCH2)3* is bound differently on the clean face (C to 1 Ir (×2)), so the two faces' values are of unlike states.", "Some of the clean face's values are from a cell of another width."], "run_times": ["a search for a fragment's layers with the learned potential PET-MAD (179 atoms): 2,130 s on 16 vCPUs (AMD EPYC).", "anneals by molecular dynamics, and relaxations with a learned potential, and not DFT (162 atoms): 146 s on one shared H100.", "relaxations with a learned potential, and not DFT (162 atoms): 1 s on one shared H100.", "rev-vdW-DF2 relaxation of a slab in our DFT code, 4 runs (162 atoms): 179 to 242 s each on 16 vCPUs (AMD EPYC).", "a run of our DFT code that needed more memory, 3 runs (162 to 188 atoms): 199 to 484 s each on 16 vCPUs (AMD EPYC, Intel Xeon).", "rev-vdW-DF2 single point on a slab in our DFT code, with a search for lower electronic states, 3 runs (162 to 188 atoms): 723 to 1,746 s each on 32 vCPUs (AMD EPYC, Intel Xeon).", "a search for a fragment's poses with the learned potential PET-MAD (175 atoms): 2,022 s on 16 vCPUs (AMD EPYC).", "a search for a step's saddles with the learned potential PET-MAD, 2 runs (176 to 188 atoms): 3,159 to 3,687 s each on 16 vCPUs (AMD EPYC, Intel Xeon).", "a search for a fragment's poses among spectators with the learned potential PET-MAD (187 atoms): 929 s on 16 vCPUs (Intel Xeon).", "rev-vdW-DF2 search for a saddle and its ends in our DFT code, with the learned potential PET-MAD choosing the steps (188 atoms): 4,617 s on 16 vCPUs (AMD EPYC).", "r²SCAN+rVV10 single point on a slab in our DFT code, with a search for lower electronic states, 2 runs (162 to 188 atoms): 968 to 1,213 s each on 16 vCPUs (AMD EPYC).", "optB88-vdW single point on a slab in our DFT code, with a search for lower electronic states, 2 runs (162 to 188 atoms): 267 to 510 s each on 16 vCPUs (AMD EPYC, Intel Xeon).", "RPBE single point on a slab in our DFT code, with a search for lower electronic states, 2 runs (162 to 188 atoms): 201 to 293 s each on 16 vCPUs (AMD EPYC).", "rev-vdW-DF2 single point on a slab in our DFT code, with a search for lower electronic states (162 atoms): 91 s on 16 vCPUs (AMD EPYC).", "rev-vdW-DF2 force constants of an adsorbate by finite differences in our DFT code, 5 runs (188 atoms): 2,328 to 5,774 s each on 16 vCPUs (Intel Xeon)."]}